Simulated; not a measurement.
{"formula": "BaMgIrO6", "space_group": "P312", "property": "electric field gradients and quadrupole couplings", "method": {"name": "r²SCAN", "program": "dft", "known_error": "These runs use the DFT code's usual PAW data, as the ground state did."}, "notes": ["The gradients are for atoms at rest. Vzz is the tensor's principal value of largest size. A coupling is the size of eQVzz/h, for the isotope's tabulated quadrupole moment Q (Stone, IAEA, INDC(NDS)-0833, 2021).", "Spin–orbit coupling is left out, which can move the gradients at and beside Ir. In our tests it moved some heavy elements' by next to nothing, and Bi's in Bi₂Se₃ by over half.", "The gradient at Ir depends on how its open d shell is filled, which spin–orbit coupling, left out here, can change. In our tests on four salts of Fe with nearly degenerate d orbitals, the splittings were mostly 1.6 to 3 times too large.", "The remaining notes are on the crystal's structure and ground state.", "With spin–orbit coupling a gap in r²SCAN is usually too narrow, so it needn't be nearer the real one than the gap without.", "The magnetic orders were compared without spin–orbit coupling, which is strong on Ir, and can change which is lowest.", "r²SCAN can choose the wrong magnetic order, or give one to a crystal that really has none."], "caution": "Some of these results are doubtful; see the notes after them.", "structure": {"cell": {"a": 5.275, "c": 5.582}, "sites": [["Ba", "1a", 0, 0, 0], ["Mg", "1d", "1/3", "2/3", 0.5], ["Ir", "1f", "2/3", "1/3", 0.5], ["O", "6l", 0.4047, 0.0252, 0.6942]], "relaxed_in": "r²SCAN", "starting_structure": "a calculated one from the Alexandria database"}, "values": {"sites": {"Ba": {"Vzz_1e21_V_per_m2": -1.55, "asymmetry": 0.24, "isotope": "137Ba", "quadrupole_coupling_size_MHz": 8.87, "highest_NQR_line_MHz": 4.48}, "Mg": {"Vzz_1e21_V_per_m2": 0.25, "asymmetry": 0.28, "isotope": "25Mg", "quadrupole_coupling_size_MHz": 1.21, "highest_NQR_line_MHz": 0.357}, "Ir": {"Vzz_1e21_V_per_m2": -35.5, "asymmetry": 0.13, "Vzz_axis": "along c", "isotope": "191Ir", "quadrupole_coupling_size_MHz": 700, "highest_NQR_line_MHz": 351}, "O": {"Vzz_1e21_V_per_m2": -9.0, "asymmetry": 0.88, "isotope": "17O", "quadrupole_coupling_size_MHz": 5.57, "highest_NQR_line_MHz": 1.5}}}, "ground_state": {"method": "r²SCAN", "program": "dft", "energy_above_hull_meV_per_atom": 162, "magnetic_order": "antiferromagnetic"}, "notes_on_the_results": {"notes": ["By Löwdin's projections in the DFT code, Ir's d orbitals hold 6.34 electrons, and dxy + dx²−y² − (dxz + dyz)/2 − dz² is −0.21, with z along the axis of Vzz. These counts move charge from anions to cations, so they compare only between sites with like neighbours, and to about 0.03 electron. A positive imbalance makes Vzz more positive, but uneven p orbitals, which aren't counted, often outweigh it.", "The gradient at Ir is less sure than the known error says.", "The gradients are those of the magnetic state, whose order, uneven filling of the orbitals or slight distortion can give a site a gradient or an asymmetry that the structure's symmetry forbids. Where it makes a site's atoms differ, the largest is given. Vzz runs from −9.00 to −8.64 at O. An NQR line leaves out the hyperfine field of that order, which would split it.", "Where the asymmetry is near 1, Vzz's sign and axis say little.", "The remaining notes are on the crystal's structure and ground state.", "Without a U, the gap in r²SCAN of a compound with moments on an open d shell can be several times too narrow."]}, "run_times": {"this_property": ["r²SCAN single point with electric field gradients (18 atoms, 500 k-points, spin-polarised): 2.2 min on 16 vCPUs (Intel Xeon).", "r²SCAN single point (18 atoms, 500 k-points, spin-polarised): 3.2 min on 16 vCPUs (Intel Xeon).", "Together these used 86 vCPU-minutes."]}}